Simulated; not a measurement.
{"series": "Fluorite oxides, in a cell of 32 formula units, as a (001) film at +3% strain", "what_changes": "the host", "about": "These values are gathered from the members' own records, and the series may have further members that aren't given here. A pair of members is compared in the methods that have both. The methods disagree on it if two put it in opposite orders, each by more than any stated margin, and it's otherwise too close to tell if one is within that margin. Signs are counted likewise. A percentage is null where the mean size is within the margin. Agreement between methods doesn't show that they're right.", "quantities": [{"quantity": "the monoclinic (P2₁/c) phase's energy over that of the polar phase in the film's named orientation, in meV per formula unit", "methods_and_checks": ["DFT, from structures that the learned potential PET-MAD proposed. Each semilocal functional has its own relaxations, and any other method is a single point on those of r²SCAN+rVV10. A film is a bulk cell, strained from its own composition's stress-free polar phase. This phase takes its lowest orientation on that plane in r²SCAN+rVV10, while the polar one that it's set against isn't turned. The other methods mostly keep that orientation, which needn't be their lowest. The nearest checks against measurements follow, for r²SCAN+rVV10. The tetragonal phase's energy over the monoclinic's at 0 K, against the heats of that change in hot HfO2 and ZrO2: 28% too high on 2 values (mark 30%); the change is 98% off. This missed our marks. Whether the dopants with which one lab found a high remanent polarisation (Y, La, Sr, Ba, Nd, Sm and Er) favour polar over monoclinic HfO2, at 6.25%, more than those with a low one (Al, Ga, In, Mg, Co and Ni): 42 of 42 pairs go the right way. This met our marks. The order within either group wasn't tested. Which way HfO2's phases move with more Y, Sr, Ba, Mg or Ce, against experiment: 5 of 6 go the right way. This met our marks. The wrong one is Mg's."], "members": [{"member": "Hf0.5Zr0.5O2", "r²SCAN+rVV10": -105.2, "r²SCAN": -119.1, "PBEsol": -121.2, "LDA": -113.6, "HSE06": -128.7}, {"member": "HfO2", "r²SCAN+rVV10": -113.6, "r²SCAN": -127.9, "PBEsol": -127.6, "LDA": -121.0, "HSE06": -127.8, "RPA@r²SCAN": -116.6}, {"member": "ZrO2", "r²SCAN+rVV10": -97.6, "r²SCAN": -111.3, "PBEsol": -115.5, "LDA": -107.1, "HSE06": -129.1, "RPA@r²SCAN": -114.3}], "agreement": {"margin": 2.0, "all methods": {"on_each_member's_sign": {"agree": 3, "disagree": 0}, "on_each_pair's_order": {"agree": 0, "disagree": 0, "too_close_to_tell": 3}}, "r²SCAN against r²SCAN+rVV10": {"on_each_member's_sign": {"agree": 3, "disagree": 0}, "on_each_pair's_order": {"agree": 3, "disagree": 0}, "mean_difference": -14.0, "mean_absolute_difference_as_percent_of_the_mean_size": 13.2, "mean_absolute_difference_in_changes_between_members_as_percent_of_their_mean_size": 3.8}, "PBEsol against r²SCAN+rVV10": {"on_each_member's_sign": {"agree": 3, "disagree": 0}, "on_each_pair's_order": {"agree": 3, "disagree": 0}, "mean_difference": -16.0, "mean_absolute_difference_as_percent_of_the_mean_size": 15.1, "mean_absolute_difference_in_changes_between_members_as_percent_of_their_mean_size": 24.4}, "LDA against r²SCAN+rVV10": {"on_each_member's_sign": {"agree": 3, "disagree": 0}, "on_each_pair's_order": {"agree": 3, "disagree": 0}, "mean_difference": -8.43, "mean_absolute_difference_as_percent_of_the_mean_size": 8.0, "mean_absolute_difference_in_changes_between_members_as_percent_of_their_mean_size": 13.1}, "HSE06 against r²SCAN+rVV10": {"on_each_member's_sign": {"agree": 3, "disagree": 0}, "on_each_pair's_order": {"agree": 0, "disagree": 0, "too_close_to_tell": 3}, "mean_difference": -23.1, "mean_absolute_difference_as_percent_of_the_mean_size": 21.9, "mean_absolute_difference_in_changes_between_members_as_percent_of_their_mean_size": 108.1}, "RPA@r²SCAN against r²SCAN+rVV10": {"on_each_member's_sign": {"agree": 2, "disagree": 0}, "on_each_pair's_order": {"agree": 1, "disagree": 0}, "mean_difference": -9.85, "mean_absolute_difference_as_percent_of_the_mean_size": 9.3, "mean_absolute_difference_in_changes_between_members_as_percent_of_their_mean_size": 85.6}}}, {"quantity": "the best-oriented polar phase's energy over that of the polar phase in the film's named orientation, in meV per formula unit", "methods_and_checks": ["DFT, from structures that the learned potential PET-MAD proposed. Each semilocal functional has its own relaxations, and any other method is a single point on those of r²SCAN+rVV10. A film is a bulk cell, strained from its own composition's stress-free polar phase. This phase takes its lowest orientation on that plane in r²SCAN+rVV10, while the polar one that it's set against isn't turned. The other methods mostly keep that orientation, which needn't be their lowest. The nearest checks against measurements follow, for r²SCAN+rVV10. The tetragonal phase's energy over the monoclinic's at 0 K, against the heats of that change in hot HfO2 and ZrO2: 28% too high on 2 values (mark 30%); the change is 98% off. This missed our marks. Whether the dopants with which one lab found a high remanent polarisation (Y, La, Sr, Ba, Nd, Sm and Er) favour polar over monoclinic HfO2, at 6.25%, more than those with a low one (Al, Ga, In, Mg, Co and Ni): 42 of 42 pairs go the right way. This met our marks. The order within either group wasn't tested. Which way HfO2's phases move with more Y, Sr, Ba, Mg or Ce, against experiment: 5 of 6 go the right way. This met our marks. The wrong one is Mg's."], "members": [{"member": "Hf0.5Zr0.5O2", "r²SCAN+rVV10": -21.5, "r²SCAN": -21.7, "PBEsol": -19.4, "LDA": -19.0, "HSE06": -21.2}, {"member": "HfO2", "r²SCAN+rVV10": -23.3, "r²SCAN": -23.6, "PBEsol": -20.8, "LDA": -20.5, "HSE06": -20.0, "RPA@r²SCAN": -24.7}, {"member": "ZrO2", "r²SCAN+rVV10": -19.7, "r²SCAN": -19.7, "PBEsol": -18.0, "LDA": -17.7, "HSE06": -21.3, "RPA@r²SCAN": -25.2}], "agreement": {"margin": 2.0, "all methods": {"on_each_member's_sign": {"agree": 3, "disagree": 0}, "on_each_pair's_order": {"agree": 0, "disagree": 0, "too_close_to_tell": 3}}, "r²SCAN against r²SCAN+rVV10": {"on_each_member's_sign": {"agree": 3, "disagree": 0}, "on_each_pair's_order": {"agree": 1, "disagree": 0, "too_close_to_tell": 2}, "mean_difference": -0.167, "mean_absolute_difference_as_percent_of_the_mean_size": 0.8, "mean_absolute_difference_in_changes_between_members_as_percent_of_their_mean_size": 8.3}, "PBEsol against r²SCAN+rVV10": {"on_each_member's_sign": {"agree": 3, "disagree": 0}, "on_each_pair's_order": {"agree": 1, "disagree": 0, "too_close_to_tell": 2}, "mean_difference": 2.1, "mean_absolute_difference_as_percent_of_the_mean_size": 9.8, "mean_absolute_difference_in_changes_between_members_as_percent_of_their_mean_size": 22.2}, "LDA against r²SCAN+rVV10": {"on_each_member's_sign": {"agree": 3, "disagree": 0}, "on_each_pair's_order": {"agree": 1, "disagree": 0, "too_close_to_tell": 2}, "mean_difference": 2.43, "mean_absolute_difference_as_percent_of_the_mean_size": 11.3, "mean_absolute_difference_in_changes_between_members_as_percent_of_their_mean_size": 22.2}, "HSE06 against r²SCAN+rVV10": {"on_each_member's_sign": {"agree": 3, "disagree": 0}, "on_each_pair's_order": {"agree": 0, "disagree": 0, "too_close_to_tell": 3}, "mean_difference": 0.667, "mean_absolute_difference_as_percent_of_the_mean_size": 8.1, "mean_absolute_difference_in_changes_between_members_as_percent_of_their_mean_size": 136.1}, "RPA@r²SCAN against r²SCAN+rVV10": {"on_each_member's_sign": {"agree": 2, "disagree": 0}, "on_each_pair's_order": {"agree": 0, "disagree": 0, "too_close_to_tell": 1}, "mean_difference": -3.45, "mean_absolute_difference_as_percent_of_the_mean_size": 16.0, "mean_absolute_difference_in_changes_between_members_as_percent_of_their_mean_size": 113.9}}}, {"quantity": "the polar phase's gap, in eV", "methods_and_checks": ["DFT, from structures that the learned potential PET-MAD proposed. Each semilocal functional has its own relaxations, and any other method is a single point on those of r²SCAN+rVV10. A film is a bulk cell, strained from its own composition's stress-free polar phase. The gap counts a defect's level. The nearest checks against measurements follow. The HSE06 gap, against a film of Hf0.5Zr0.5O2: 6% too high on 1 value (mark 10%). This met our marks."], "members": [{"member": "Hf0.5Zr0.5O2", "r²SCAN+rVV10": 4.57, "r²SCAN": 4.62, "PBEsol": 4.05, "LDA": 4.02, "HSE06": 5.71}, {"member": "HfO2", "r²SCAN+rVV10": 5.01, "r²SCAN": 5.06, "PBEsol": 4.43, "LDA": 4.38, "HSE06": 6.18, "G₀W₀@r²SCAN": 6.47}, {"member": "ZrO2", "r²SCAN+rVV10": 4.44, "r²SCAN": 4.5, "PBEsol": 3.91, "LDA": 3.87, "HSE06": 5.56, "G₀W₀@r²SCAN": 5.76}], "agreement": {"margin": 0.03, "all methods": {"on_each_member's_sign": {"agree": 3, "disagree": 0}, "on_each_pair's_order": {"agree": 3, "disagree": 0}}, "r²SCAN against r²SCAN+rVV10": {"on_each_member's_sign": {"agree": 3, "disagree": 0}, "on_each_pair's_order": {"agree": 3, "disagree": 0}, "mean_difference": 0.0533, "mean_absolute_difference_as_percent_of_the_mean_size": 1.1, "mean_absolute_difference_in_changes_between_members_as_percent_of_their_mean_size": 1.8}, "PBEsol against r²SCAN+rVV10": {"on_each_member's_sign": {"agree": 3, "disagree": 0}, "on_each_pair's_order": {"agree": 3, "disagree": 0}, "mean_difference": -0.543, "mean_absolute_difference_as_percent_of_the_mean_size": 11.6, "mean_absolute_difference_in_changes_between_members_as_percent_of_their_mean_size": 10.5}, "LDA against r²SCAN+rVV10": {"on_each_member's_sign": {"agree": 3, "disagree": 0}, "on_each_pair's_order": {"agree": 3, "disagree": 0}, "mean_difference": -0.583, "mean_absolute_difference_as_percent_of_the_mean_size": 12.5, "mean_absolute_difference_in_changes_between_members_as_percent_of_their_mean_size": 14.0}, "HSE06 against r²SCAN+rVV10": {"on_each_member's_sign": {"agree": 3, "disagree": 0}, "on_each_pair's_order": {"agree": 3, "disagree": 0}, "mean_difference": 1.14, "mean_absolute_difference_as_percent_of_the_mean_size": 24.5, "mean_absolute_difference_in_changes_between_members_as_percent_of_their_mean_size": 8.8}, "G₀W₀@r²SCAN against r²SCAN+rVV10": {"on_each_member's_sign": {"agree": 2, "disagree": 0}, "on_each_pair's_order": {"agree": 1, "disagree": 0}, "mean_difference": 1.39, "mean_absolute_difference_as_percent_of_the_mean_size": 29.4, "mean_absolute_difference_in_changes_between_members_as_percent_of_their_mean_size": 24.6}}}, {"quantity": "the barrier to uniform reversal across the cation planes, in meV per formula unit", "methods_and_checks": ["DFT, from structures that the learned potential PET-MAD proposed. Each semilocal functional has its own relaxations, and any other method is a single point on those of r²SCAN+rVV10. A film is a bulk cell, strained from its own composition's stress-free polar phase. A barrier is its top over the starting state, so it leaves out the larger climb from any lower structure on the way. Barriers have no measured values. The nearest checks against measurements follow, for r²SCAN+rVV10. The steepest slope of a uniform reversal's energy against its polarisation, on the route where it's least, against the coercive fields along c of (111) HfO2 films with Ce, Y or Zr: 7.7 times as large on 5 values (mark 50%). This missed our marks. Films switch by nuclei and moving walls."], "members": [{"member": "Hf0.5Zr0.5O2", "r²SCAN+rVV10": 158.2, "r²SCAN": 183.4, "PBEsol": 159.3, "LDA": 139.6, "HSE06": 203.7}, {"member": "HfO2", "r²SCAN+rVV10": 172.9, "r²SCAN": 198.8, "PBEsol": 173.5, "LDA": 154.5, "HSE06": 215.5, "RPA@r²SCAN": 172.9}, {"member": "ZrO2", "r²SCAN+rVV10": 143.6, "r²SCAN": 168.4, "PBEsol": 145.4, "LDA": 124.8, "HSE06": 193.3, "RPA@r²SCAN": 149.8}], "agreement": {"margin": 2.0, "all methods": {"on_each_member's_sign": {"agree": 3, "disagree": 0}, "on_each_pair's_order": {"agree": 3, "disagree": 0}}, "r²SCAN against r²SCAN+rVV10": {"on_each_member's_sign": {"agree": 3, "disagree": 0}, "on_each_pair's_order": {"agree": 3, "disagree": 0}, "mean_difference": 25.3, "mean_absolute_difference_as_percent_of_the_mean_size": 16.0, "mean_absolute_difference_in_changes_between_members_as_percent_of_their_mean_size": 3.8}, "PBEsol against r²SCAN+rVV10": {"on_each_member's_sign": {"agree": 3, "disagree": 0}, "on_each_pair's_order": {"agree": 3, "disagree": 0}, "mean_difference": 1.17, "mean_absolute_difference_as_percent_of_the_mean_size": 0.7, "mean_absolute_difference_in_changes_between_members_as_percent_of_their_mean_size": 4.1}, "LDA against r²SCAN+rVV10": {"on_each_member's_sign": {"agree": 3, "disagree": 0}, "on_each_pair's_order": {"agree": 3, "disagree": 0}, "mean_difference": -18.6, "mean_absolute_difference_as_percent_of_the_mean_size": 11.8, "mean_absolute_difference_in_changes_between_members_as_percent_of_their_mean_size": 1.4}, "HSE06 against r²SCAN+rVV10": {"on_each_member's_sign": {"agree": 3, "disagree": 0}, "on_each_pair's_order": {"agree": 3, "disagree": 0}, "mean_difference": 45.9, "mean_absolute_difference_as_percent_of_the_mean_size": 29.0, "mean_absolute_difference_in_changes_between_members_as_percent_of_their_mean_size": 24.2}, "RPA@r²SCAN against r²SCAN+rVV10": {"on_each_member's_sign": {"agree": 2, "disagree": 0}, "on_each_pair's_order": {"agree": 1, "disagree": 0}, "mean_difference": 3.1, "mean_absolute_difference_as_percent_of_the_mean_size": 2.0, "mean_absolute_difference_in_changes_between_members_as_percent_of_their_mean_size": 21.2}}}, {"quantity": "the barrier on the lowest free path found, in meV per formula unit", "methods_and_checks": ["DFT, from structures that the learned potential PET-MAD proposed. Each semilocal functional has its own relaxations, and any other method is a single point on those of r²SCAN+rVV10. A film is a bulk cell, strained from its own composition's stress-free polar phase. A barrier is its top over the starting state, so it leaves out the larger climb from any lower structure on the way. On a free path the rows of atoms needn't reverse in step, so its barrier depends on the cell's size. The main method is r²SCAN+rVV10. The other methods have only the saddle that is highest in the main one. Barriers have no measured values. The nearest checks against measurements follow, for r²SCAN+rVV10. The steepest slope of a uniform reversal's energy against its polarisation, on the route where it's least, against the coercive fields along c of (111) HfO2 films with Ce, Y or Zr: 7.7 times as large on 5 values (mark 50%). This missed our marks. Films switch by nuclei and moving walls."], "members": [{"member": "Hf0.5Zr0.5O2", "note": "Its rows are in step at its top. Its own record lists a doubt. In PET-MAD the free path passes through a structure 108 meV per formula unit below both polar states. The barrier that is given counts from the start, and the climb out of that structure is larger. The structure found as the free path's top lies no higher than an end of its path in HSE06 (-0.5 meV per formula unit), so it's no top there, and isn't given as a barrier.", "r²SCAN+rVV10": 6.6, "r²SCAN": 1.9, "PBEsol": 5.8, "LDA": 13.2}, {"member": "HfO2", "note": "Its rows are in step at its top. Its own record lists a doubt. In PET-MAD the free path passes through a structure 121 meV per formula unit below both polar states. The barrier that is given counts from the start, and the climb out of that structure is larger. On the free path HSE06 has only a point at the r²SCAN+rVV10 top, and is much lower there. Its own top may lie elsewhere on that path and be higher.", "r²SCAN+rVV10": 10.3, "r²SCAN": 2.5, "PBEsol": 8.4, "LDA": 21.6, "HSE06": 0.4}, {"member": "ZrO2", "note": "Its rows are in step at its top. Its own record lists a doubt. In PET-MAD the free path passes through a structure 99 meV per formula unit below both polar states. The barrier that is given counts from the start, and the climb out of that structure is larger. The structure found as the free path's top lies no higher than an end of its path in HSE06 (-4.7 meV per formula unit), so it's no top there, and isn't given as a barrier.", "r²SCAN+rVV10": 10.0, "r²SCAN": 3.2, "PBEsol": 8.7, "LDA": 20.8}], "agreement": {"margin": 2.0, "all methods": {"on_each_member's_sign": {"agree": 1, "disagree": 0, "too_close_to_tell": 2}, "on_each_pair's_order": {"agree": 0, "disagree": 0, "too_close_to_tell": 3}}, "r²SCAN against r²SCAN+rVV10": {"on_each_member's_sign": {"agree": 2, "disagree": 0, "too_close_to_tell": 1}, "on_each_pair's_order": {"agree": 0, "disagree": 0, "too_close_to_tell": 3}, "mean_difference": -6.43, "mean_absolute_difference_as_percent_of_the_mean_size": 71.7, "mean_absolute_difference_in_changes_between_members_as_percent_of_their_mean_size": 83.8}, "PBEsol against r²SCAN+rVV10": {"on_each_member's_sign": {"agree": 3, "disagree": 0}, "on_each_pair's_order": {"agree": 2, "disagree": 0, "too_close_to_tell": 1}, "mean_difference": -1.33, "mean_absolute_difference_as_percent_of_the_mean_size": 14.9, "mean_absolute_difference_in_changes_between_members_as_percent_of_their_mean_size": 29.7}, "LDA against r²SCAN+rVV10": {"on_each_member's_sign": {"agree": 3, "disagree": 0}, "on_each_pair's_order": {"agree": 2, "disagree": 0, "too_close_to_tell": 1}, "mean_difference": 9.57, "mean_absolute_difference_as_percent_of_the_mean_size": 106.7, "mean_absolute_difference_in_changes_between_members_as_percent_of_their_mean_size": 127.0}}}, {"quantity": "the polarisation that reverses by the tetragonal structure, in μC/cm²", "methods_and_checks": ["DFT, from structures that the learned potential PET-MAD proposed. Each semilocal functional has its own relaxations, and any other method is a single point on those of r²SCAN+rVV10. A film is a bulk cell, strained from its own composition's stress-free polar phase. The nearest checks against measurements follow, for r²SCAN+rVV10. The polarisation by the tetragonal route, against spontaneous ones inferred from Y-doped HfO2 films: 12% off on 3 values (mark 20%). This met our marks. That polarisation, against √3 times the remanent one of (111) HfO2 films with Ce, Y or Zr: 2.1 times as large on 5 values (mark 20%); the changes are 46% off; 2 of 2 go the right way. This missed our marks. A remanent value counts only the part of a film that is polar and switches."], "members": [{"member": "Hf0.5Zr0.5O2", "r²SCAN+rVV10": 40.9, "r²SCAN": 37.4, "PBEsol": 41.8, "LDA": 46.6}, {"member": "HfO2", "r²SCAN+rVV10": 41.3, "r²SCAN": 38.0, "PBEsol": 42.1, "LDA": 46.7}, {"member": "ZrO2", "r²SCAN+rVV10": 40.2, "r²SCAN": 36.8, "PBEsol": 41.4, "LDA": 46.2}], "agreement": {"margin": 0.3, "all methods": {"on_each_member's_sign": {"agree": 3, "disagree": 0}, "on_each_pair's_order": {"agree": 2, "disagree": 0, "too_close_to_tell": 1}}, "r²SCAN against r²SCAN+rVV10": {"on_each_member's_sign": {"agree": 3, "disagree": 0}, "on_each_pair's_order": {"agree": 3, "disagree": 0}, "mean_difference": -3.4, "mean_absolute_difference_as_percent_of_the_mean_size": 8.3, "mean_absolute_difference_in_changes_between_members_as_percent_of_their_mean_size": 18.2}, "PBEsol against r²SCAN+rVV10": {"on_each_member's_sign": {"agree": 3, "disagree": 0}, "on_each_pair's_order": {"agree": 2, "disagree": 0, "too_close_to_tell": 1}, "mean_difference": 0.967, "mean_absolute_difference_as_percent_of_the_mean_size": 2.4, "mean_absolute_difference_in_changes_between_members_as_percent_of_their_mean_size": 36.4}, "LDA against r²SCAN+rVV10": {"on_each_member's_sign": {"agree": 3, "disagree": 0}, "on_each_pair's_order": {"agree": 2, "disagree": 0, "too_close_to_tell": 1}, "mean_difference": 5.7, "mean_absolute_difference_as_percent_of_the_mean_size": 14.0, "mean_absolute_difference_in_changes_between_members_as_percent_of_their_mean_size": 54.5}}}, {"quantity": "the polarisation that reverses across the cation planes, in μC/cm²", "methods_and_checks": ["DFT, from structures that the learned potential PET-MAD proposed. Each semilocal functional has its own relaxations, and any other method is a single point on those of r²SCAN+rVV10. A film is a bulk cell, strained from its own composition's stress-free polar phase. The nearest checks against measurements follow, for r²SCAN+rVV10. The polarisation by the tetragonal route, against spontaneous ones inferred from Y-doped HfO2 films: 12% off on 3 values (mark 20%). This met our marks. That polarisation, against √3 times the remanent one of (111) HfO2 films with Ce, Y or Zr: 2.1 times as large on 5 values (mark 20%); the changes are 46% off; 2 of 2 go the right way. This missed our marks. A remanent value counts only the part of a film that is polar and switches."], "members": [{"member": "Hf0.5Zr0.5O2", "r²SCAN+rVV10": 73.3, "r²SCAN": 76.2, "PBEsol": 72.6, "LDA": 69.7}, {"member": "HfO2", "r²SCAN+rVV10": 73.7, "r²SCAN": 76.4, "PBEsol": 73.0, "LDA": 70.4}, {"member": "ZrO2", "r²SCAN+rVV10": 73.0, "r²SCAN": 75.9, "PBEsol": 72.3, "LDA": 69.3}], "agreement": {"margin": 0.3, "all methods": {"on_each_member's_sign": {"agree": 3, "disagree": 0}, "on_each_pair's_order": {"agree": 1, "disagree": 0, "too_close_to_tell": 2}}, "r²SCAN against r²SCAN+rVV10": {"on_each_member's_sign": {"agree": 3, "disagree": 0}, "on_each_pair's_order": {"agree": 1, "disagree": 0, "too_close_to_tell": 2}, "mean_difference": 2.83, "mean_absolute_difference_as_percent_of_the_mean_size": 3.9, "mean_absolute_difference_in_changes_between_members_as_percent_of_their_mean_size": 28.6}, "PBEsol against r²SCAN+rVV10": {"on_each_member's_sign": {"agree": 3, "disagree": 0}, "on_each_pair's_order": {"agree": 2, "disagree": 0, "too_close_to_tell": 1}, "mean_difference": -0.7, "mean_absolute_difference_as_percent_of_the_mean_size": 1.0, "mean_absolute_difference_in_changes_between_members_as_percent_of_their_mean_size": 0.0}, "LDA against r²SCAN+rVV10": {"on_each_member's_sign": {"agree": 3, "disagree": 0}, "on_each_pair's_order": {"agree": 2, "disagree": 0, "too_close_to_tell": 1}, "mean_difference": -3.53, "mean_absolute_difference_as_percent_of_the_mean_size": 4.8, "mean_absolute_difference_in_changes_between_members_as_percent_of_their_mean_size": 57.1}}}]}